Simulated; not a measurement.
{"formula": "CaPd7Bi2", "space_group": "I4/mmm", "property": "plasma frequency and Fermi velocity", "method": {"name": "r²SCAN", "program": "The DFT code and BoltzTraP2 26.3.1", "known_error": "In our tests on 28 metals, its plasma frequencies missed the measured ones by 13% in the median and were mostly too high, most of all in the magnets Fe and FeSn, at 1.7 and 2.6 times the measured."}, "notes": ["BoltzTraP2 interpolated the bands from 273 irreducible k-points. The sums over the Fermi surface are at 300 K, without spin–orbit coupling. The plasma frequency is Drude's, unscreened. All electrons are taken to have one mean free path λ, which isn't calculated. Correlations that make electrons heavier are left out."], "structure": {"cell": {"a": 4.044, "c": 23.543}, "sites": [["Ca", "2a", 0, 0, 0], ["Pd", "2b", 0, 0, 0.5], ["Pd", "4d", 0, 0.5, 0.25], ["Pd", "8g", 0, 0.5, 0.0891], ["Bi", "4e", 0, 0, 0.3321]], "relaxed_in": "r²SCAN", "starting_structure": "a calculated one from the Alexandria database"}, "values": {"plasma_frequency_eV": 4.0, "rms_fermi_velocity_1e5_m_per_s": 7.23, "resistivity_times_mean_free_path_1e-16_ohm_m2": 23.5, "lowest_plasma_frequency_eV": 3.86, "highest_plasma_frequency_eV": 4.25, "resistivity_times_mean_free_path_along_best_axis_1e-16_ohm_m2": 21.8, "resistivity_times_mean_free_path_along_worst_axis_1e-16_ohm_m2": 24.5}, "ground_state": {"method": "r²SCAN", "program": "dft", "energy_above_hull_meV_per_atom": 64, "magnetic_order": "none"}, "notes_on_the_results": {"notes": ["The plasma frequency is 3.86 eV in the ab plane and 4.25 along c, with a root mean square of 4.00. On their own k-mesh, these sums have 0.23 states per eV and atom at the Fermi level.", "The resistivity times λ is 24.5 × 10⁻¹⁶ Ω m² in the ab plane and 21.8 along c, with a harmonic mean of 23.5."]}, "run_times": {"this_property": ["r²SCAN single point with band energies (10 atoms, 256 k-points, bands at 51 k-points): 17 s on 4 vCPUs (AMD EPYC).", "r²SCAN single point with band energies, 4 runs (10 atoms, 256 k-points): from 10 s (bands at 106 k-points) to 18 s (bands at 320 k-points) on 16 vCPUs, summing to 52 s.", "BoltzTraP2, band interpolation and Boltzmann transport, 3 runs (10 atoms): from 8 s (7 bands, 51 irreducible k-points) to 11 s (7 bands, 106 irreducible k-points) on 4 vCPUs (Intel Xeon), summing to 27 s.", "Together these used 17 vCPU-minutes."]}}